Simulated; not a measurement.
{"film": "amorphous SiOₓ with x = 1.75", "guest": "Ca", "charge": "0", "method": "Plane-wave PAW DFT in our DFT code, at Γ, in fixed periodic cells with one added atom of the guest. Many starts were proposed by a learned potential, and r²SCAN found every structure here, with a cutoff of 330 eV, coarse grids and a held total spin. Energies are single points at those structures, with a free spin and the program's search for lower electronic states, in r²SCAN, r²SCAN+rVV10 and PBEsol at 570 eV, and in HSE06 and DD-PBE0 at 510 eV. (The cutoffs are smooth, and the program's warnings quote their upper ends, 10% higher.) Another method may prefer another site, spin or path than r²SCAN's. DD-PBE0 is PBE0 with 1/ε∞ of exact exchange, here 0.43. A full shell with a wide gap was tested for a magnetic state only in r²SCAN. There is no spin–orbit coupling, and no thermal or zero-point term. A cell's highest filled and lowest empty Kohn–Sham levels are given where they lie at the guest, shifted for its images, which can put them outside the gap.", "cells": "The film is modelled by 5 periodic cells, with no surface, which were chosen from 12 for a low energy and a wide gap. Each was built from chosen groups, with no dangling bond, by Wooten, Winer and Weaire's bond switching on our own rough springs, at a chosen 2.2 g/cm³, so its chemistry is assumed, and a deposited film has more defects. The learned potential PET-MAD-S 1.6 then relaxed each, with or without a brief anneal, and kept whichever of 30 or more local disturbances lowered it, and r²SCAN+rVV10 relaxed it to zero stress. This record uses 2 of them.", "check_against_measurements": "This film and charge haven't been checked. In the method's main check, which it missed, singly charged ions' barriers in SiO₂ and As₂Se₃ were about a quarter too low. Six looser comparisons were from 56% too low to 31% too high, and four disputed or doubtful measurements were missed by factors of 2 to 9.", "known_errors": "Cells' barriers scatter by a median 21% of their mean. A missed chain leaves a barrier too high, and a missed site too low. Searched twice as hard from another seed, 11 barriers under 2.8 eV moved by a mean of 7% (37% at worst). Higher ones are usually too high: 11 moved by a mean of 12% (39% at worst), mostly downwards. The RPA, at r²SCAN's structures, differed from 113 full shells' barriers by a mean of 4%, and VASP's r²SCAN from 14 barriers by 1%. In cells four times as large, 9 barriers at charge +1 moved by a mean of 1.4%, and 3 other saddles weren't found again. Real films have rarer and deeper traps, and other defects, than a few small cells do.", "film_alone": {"atoms_in_a_cell": {"Si": 40, "O": 70}, "density_g_per_cm3": 2.28, "r²SCAN_permittivity_at_Γ_as_a_median_of_three_cells": {"static": 4.16, "optical": 2.35}, "gap_at_Γ_eV": {"r²SCAN": 4.88, "r²SCAN+rVV10": 4.83, "PBEsol": 4.38, "HSE06": 5.78, "DD-PBE0": 8.06}}, "definitions": "A cell's barrier is the highest top on the lowest chain of hops found that takes the guest from its lowest site to a site at least 10 Å away, and counts from the lowest site. The search, in r²SCAN, pulled the guest from the low sites in many directions, ran elastic bands between some of them, converged the saddles that mattered, and relaxed to both sides of each. The other methods were run only at the first site and r²SCAN's one or two highest tops, so they can miss their own highest. It's that atom's own barrier, with no field and no other defect. The charge is the whole cell's, and the barrier has no correction for its images. The film's strain energy is that of its atoms as they stand, with the guest taken away, over the untouched film. Its lasting change compares the last site with the first, each emptied and relaxed. Two of the film's atoms count as bonded up to 0.33 Å over their covalent radii's sum, unless both are Si, Ge, B or P and they share two or more N, O or C neighbours. A bond is listed as broken or made only if their distance also changes by over 0.5 Å, and a metal's contacts with metals, Si or Ge aren't listed.", "this_charge's_mean_energy_over_the_stablest_at_mid-gap_eV": {"r²SCAN": 0.0, "HSE06": 0.09}, "mean_barrier_eV": {"PBEsol": 2.63, "HSE06": 2.97, "DD-PBE0": 3.02}, "methods_spread_percent_of_r²SCAN's": 14, "methods_agree_on_the_cells'_order": true, "rates": {"about": "log₁₀ of the rate a second of such a move, from each method's mean barrier, with an assumed prefactor of 10¹³ a second, no field, and the film and the charge unchanged. An error of 0.2 eV is 1.5 powers of ten at 400 °C.", "100 °C": {"r²SCAN": -25.8, "r²SCAN+rVV10": -25.8, "PBEsol": -22.5, "HSE06": -27.1, "DD-PBE0": -27.8, "r²SCAN's_slowest_and_fastest_cells": [-33.2, -18.3]}, "400 °C": {"r²SCAN": -8.5, "r²SCAN+rVV10": -8.5, "PBEsol": -6.7, "HSE06": -9.2, "DD-PBE0": -9.6, "r²SCAN's_slowest_and_fastest_cells": [-12.6, -4.4]}}, "by_cell": {"cell 1": {"search": "13 paths that a learned potential proposed, 654 pulls (83 of them drawing together atoms of the film that had lost a bond) and 31 bands met 276 sites and 68 converged saddles, in 28,185 force calls, of which the last 7,946 gained little or nothing.", "barrier_eV": {"r²SCAN+rVV10": 3.39, "PBEsol": 3.03, "HSE06": 3.44, "DD-PBE0": 3.46}, "r²SCAN": {"lowest_site": {"film's_bonds_changed": {"broken": {"Si–O": 1}}, "neighbours_Å": "O 2.09, O 2.41, O 2.46, O 2.48, O 2.52, O 2.64, O 2.65", "cell's_moment_μB": 0, "highest_filled_level": {"over_the_film's_valence_edge_eV": 1.42, "share_on_the_guest": 0.01}, "film's_strain_energy_eV": 7.74, "atoms_within_3.6_Å_of_the_guest_xyz": "O -0.96 0.67 1.72; O 2.33 0.16 0.61; O 0.86 -1.69 1.55; O 1.57 -1.75 -0.80; O 0.31 2.50 -0.10; O -2.02 1.54 -0.71; O -2.05 -1.65 -0.29; Si 2.43 -1.61 0.75; Si -1.20 2.94 -0.57; Si 0.71 -3.03 -1.31; Si -1.02 0.44 3.28; O 1.82 1.18 -2.74; Si -1.42 -3.21 -0.34"}, "highest_top": {"distance_from_the_lowest_site_Å": 2.6, "film's_bonds_changed_since_then": {"broken": {"Si–O": 1}, "made": {"Si–O": 1}}, "neighbours_Å": "O 2.12, O 2.13, O 2.36, O 2.43, O 2.51, O 3.01", "cell's_moment_μB": 0, "highest_filled_level": {"over_the_film's_valence_edge_eV": 2.56, "share_on_the_guest": 0.01}, "film's_strain_energy_eV": 8.67, "atoms_within_3.6_Å_of_the_guest_xyz": "O 0.56 0.81 1.88; O -0.46 -1.45 1.49; O 0.18 2.11 -1.04; O -1.15 -1.96 -0.86; O -1.12 0.21 -2.24; Si 1.78 2.25 -0.49; Si -1.29 -2.61 0.72; O 2.47 1.04 -1.37; Si -1.15 -1.44 -2.41; Si -0.66 1.80 -2.43; Si 1.69 1.90 1.79; Si -0.35 -0.86 3.18; O 0.26 -1.78 -3.12"}, "hops": [{"neighbours_at_the_top_Å": "O 2.12, O 2.13, O 2.36, O 2.43, O 2.51, O 3.01", "next_site_eV": 1.46, "neighbours_there_Å": "O 2.06, O 2.47, O 2.51, O 2.57, O 2.58, O 2.97", "guest_moves_Å": 4.7, "film's_largest_move_Å": 2.4, "lesser_sites_passed": 6}, {"top_eV": 2.78, "top_is": "the highest point of a pull or a band, as no saddle converged", "neighbours_at_the_top_Å": "O 2.12, O 2.30, O 2.40, O 2.46, O 2.73, O 2.73", "next_site_eV": 0.93, "guest_moves_Å": 0.4, "film's_largest_move_Å": 2.5, "lesser_sites_passed": 7}, {"top_eV": 3.08, "neighbours_at_the_top_Å": "O 2.22, O 2.45, O 2.83, O 2.94, Si 2.95, O 3.00", "next_site_eV": 1.88, "neighbours_there_Å": "O 2.10, O 2.47, O 2.52, O 2.52, Si 2.95", "guest_moves_Å": 5.0, "film's_largest_move_Å": 1.3, "lesser_sites_passed": 5}, {"top_eV": 3.25, "top_is": "the highest point of a pull or a band, as no saddle converged", "neighbours_at_the_top_Å": "O 2.50, O 2.63", "next_site_eV": 1.8, "neighbours_there_Å": "O 2.06, O 2.50, O 2.55, O 2.69, O 2.70, Si 2.75", "guest_moves_Å": 5.4, "film's_largest_move_Å": 1.3, "lesser_sites_passed": 3}, {"top_eV": 2.65, "neighbours_at_the_top_Å": "O 2.25, O 2.47, O 2.61, O 2.67", "next_site_eV": 1.45, "neighbours_there_Å": "O 2.04, O 2.61, O 2.63, Si 2.91", "guest_moves_Å": 2.8, "film's_largest_move_Å": 1.4, "lesser_sites_passed": 1}, {"top_eV": 2.46, "neighbours_at_the_top_Å": "O 2.09, O 2.19, O 2.44, O 2.47, O 2.84, Si 2.86", "next_site_eV": 1.14, "neighbours_there_Å": "O 2.07, O 2.29, O 2.35, O 2.44, O 2.47, O 2.56", "guest_moves_Å": 3.7, "film's_largest_move_Å": 1.4, "lesser_sites_passed": 1}], "film's_bonds_changed_at_the_end": {"broken": {"Si–O": 1}, "made": {"Si–O": 1}}, "lasting_change_in_the_film_eV": 0.0}}, "cell 2": {"search": "7 paths that a learned potential proposed, 356 pulls (44 of them drawing together atoms of the film that had lost a bond) and 18 bands met 162 sites and 35 converged saddles, in 14,442 force calls, of which the last 4,211 gained little or nothing.", "barrier_eV": {"r²SCAN+rVV10": 2.36, "PBEsol": 2.24, "HSE06": 2.5, "DD-PBE0": 2.57}, "r²SCAN": {"lowest_site": {"film's_bonds_changed": {"broken": {"Si–O": 1}}, "neighbours_Å": "O 2.12, O 2.37, O 2.38, O 2.57, O 2.72, O 3.01", "cell's_moment_μB": 0, "highest_filled_level": {"over_the_film's_valence_edge_eV": 1.67, "share_on_the_guest": 0.01}, "film's_strain_energy_eV": 7.45}, "highest_top": {"distance_from_the_lowest_site_Å": 6.1, "film's_bonds_changed_since_then": {"broken": {"Si–O": 1}, "made": {"Si–O": 1}}, "neighbours_Å": "O 2.04, O 2.35, O 2.47", "cell's_moment_μB": 0, "film's_strain_energy_eV": 7.78, "atoms_within_3.6_Å_of_the_guest_xyz": "O -0.26 -0.60 1.94; O -0.45 -2.29 0.27; O 1.76 -1.47 -0.93; Si 0.60 -2.69 -0.86; Si -1.09 -2.02 2.04; O -0.19 -2.48 -2.25; O 1.90 0.29 -2.76"}, "hops": [{"top_eV": 0.77, "neighbours_at_the_top_Å": "O 2.12, O 2.21, O 2.48, O 2.92", "next_site_eV": 0.1, "neighbours_there_Å": "O 2.10, O 2.12, O 2.49, O 2.79, O 3.01", "guest_moves_Å": 1.3, "film's_largest_move_Å": 1.5}, {"top_eV": 1.84, "top_is": "the highest point of a pull or a band, as no saddle converged", "neighbours_at_the_top_Å": "O 2.04, O 2.44, O 2.79, O 2.81", "next_site_eV": 0.99, "guest_moves_Å": 2.6, "film's_largest_move_Å": 1.3, "lesser_sites_passed": 1}, {"top_eV": 1.76, "neighbours_at_the_top_Å": "O 2.25, O 2.35, O 2.52", "next_site_eV": 0.24, "neighbours_there_Å": "O 2.05, O 2.70, O 2.70, O 2.76, Si 2.96", "guest_moves_Å": 1.3, "film's_largest_move_Å": 1.2}, {"neighbours_at_the_top_Å": "O 2.04, O 2.35, O 2.47", "next_site_eV": 0.94, "neighbours_there_Å": "O 2.08, O 2.31, O 2.43, O 2.54, O 2.65", "guest_moves_Å": 8.0, "film's_largest_move_Å": 4.1, "lesser_sites_passed": 5}, {"top_eV": 2.31, "neighbours_at_the_top_Å": "O 2.24, O 2.37, O 2.53, O 2.77, O 2.84", "next_site_eV": 0.94, "neighbours_there_Å": "O 2.14, O 2.36, O 2.43, O 2.47, O 2.56, O 2.71", "guest_moves_Å": 2.8, "film's_largest_move_Å": 1.3}], "film's_bonds_changed_at_the_end": {"broken": {"Si–O": 2}, "made": {"Si–O": 2}}, "lasting_change_in_the_film_eV": 4.33}}}, "doubts": ["Some of these results are doubtful; see the notes after them."], "notes_on_the_results": {"doubts": ["In cell 2 the guest leaves the film damaged, so a lower way probably exists, which may be a collective one."]}, "run_times": ["further relaxations at one charge, in r²SCAN at the searches' cutoff, in our DFT code, 2 runs (111 atoms): 68 to 74 s each on one H100.", "a stretch of the search for hops, in r²SCAN at the searches' cutoff, in our DFT code, 4 runs (111 atoms): 489 to 2,249 s each on one H100.", "searches for saddles and their ends with a learned potential, and not DFT, 4 runs (111 atoms): 485 to 518 s each on one shared H100.", "saddles from proposed paths, in r²SCAN at the searches' cutoff, in our DFT code, 2 runs (111 atoms): 158 to 231 s each on one H100.", "bands that could complete a lower chain, in r²SCAN at the searches' cutoff, in our DFT code, 2 runs (111 atoms): 68 to 77 s each on one H100.", "single points in r²SCAN, with the search for lower states, in our DFT code, 7 runs (110 to 111 atoms): 73 to 819 s each on 8 vCPUs (AMD EPYC 9755).", "single points in r²SCAN, then r²SCAN+rVV10, then PBEsol, with the search for lower states, in our DFT code, 6 runs (111 atoms): 95 to 721 s each on 8 vCPUs (AMD EPYC 9755).", "single points in HSE06, then DD-PBE0, with the search for lower states, in our DFT code, 6 runs (111 atoms): 16 to 51 s each on one H100.", "relaxations of the film with the guest taken out, in r²SCAN at the searches' cutoff, in our DFT code, 2 runs (110 atoms): 329 to 492 s each on 4 vCPUs (AMD EPYC 9755)."]}